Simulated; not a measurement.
{"formula": "Sr3Pd4In4", "space_group": "Immm", "property": "optical response and colour of a metal", "method": {"name": "r²SCAN", "program": "dft", "known_error": "In our tests on 21 metals, its reflectance near 633 nm missed the measured one by 4 percentage points in the median, but by 19 to 28 in copper, TiN and AuAl₂, and in an earlier test by 38 in VN."}, "notes": ["The spectrum is that of independent particles, without local fields or spin–orbit coupling. The free electrons' damping isn't calculated, but taken as 0.1 eV. The transitions between bands are smeared by 0.1 eV, and their lifetimes, which would smooth peaks and dips, are left out.", "A reflectance is a flat surface's at normal incidence, and the colour is that of its mirror reflection in daylight. They and ε are means over polarisations. The film is free-standing and has that mean ε, and the sunlight is AM1.5G. The sphere is far smaller than the wavelength, and a value for a range is a mean over photon energy. The dip is the lowest clear local minimum from 390 to 750 nm, and its place is only rough.", "The lowest plasmon is taken as the first energy at which ε₁ rises through zero with an ε₂ under 2, or under 5 if that zero is sharp. The strongest peak of energy loss can lie far higher. Over 8 eV ε₁ often grazes zero, so the plasmon can be many eV wide, and another zero could have counted. Its energy hasn't been tested against measurement."], "structure": {"cell": {"a": 4.426, "b": 7.906, "c": 15.041}, "sites": [["Sr", "2a", 0, 0, 0], ["Sr", "4j", 0.5, 0, 0.3807], ["Pd", "4h", 0, 0.1923, 0.5], ["Pd", "4i", 0, 0, 0.2185], ["In", "8l", 0, 0.3038, 0.3265]], "relaxed_in": "r²SCAN", "starting_structure": "a calculated one from the Alexandria database"}, "values": {"unscreened_plasma_energy_of_free_electrons_eV": 3.98, "least_unscreened_plasma_energy_over_polarisations_eV": 3.45, "polarisation_of_plasmon_and_onset": "along a", "lowest_plasmon_eV": 11.04, "interband_onset_eV": null, "reflectance_percent": {"450 nm": 42, "550 nm": 53, "633 nm": 63, "650 nm": 65}, "permittivity_at_633_nm": {"ε1": -8.1, "ε2": 11}, "dip_in_reflectance": {"wavelength_nm": 460, "reflectance_percent": 42}, "interband_ε2": {"0.5 eV": 55, "0.75 eV": 38, "1 eV": 29, "1.25 eV": 31, "1.5 eV": 24, "2 eV": 11, "3 eV": 11, "5 eV": 3.2}, "plasmonic_quality_−ε1/ε2_at_633_nm": 0.72, "colour_CIELAB": {"L*": 78, "a*": 4, "b*": 11, "C*": 11}, "sunlight_absorbed_by_an_opaque_piece_percent": 38, "daylight_through_a_10_nm_film_percent": 39, "width_of_hyperbolic_range_eV": 0.0, "absorption_of_a_small_sphere_in_water_um2_per_um3": {"400 to 700 nm": 24, "700 to 1350 nm": 5.3}, "mean_interband_ε2_from_800_to_2500_nm": 34}, "ground_state": {"method": "r²SCAN", "program": "dft", "energy_above_hull_meV_per_atom": 13, "magnetic_order": "none"}, "notes_on_the_results": {"notes": ["The free electrons' plasma energy is 3.98 eV (4.4 along a, 3.4 along b and 4.0 along c). The plasmon is given for light polarised along a, where the crystal conducts best. That polarisation's ε₁ first rises through zero at 2.65 eV, but with an ε₂ of 7.9 that is too damped to count as a plasmon. The lowest zero that is sharp, or has little loss, is the plasmon at 11.04 eV.", "Up to 8 eV, the mean ε₂ of the transitions between bands has a local peak of 11 at 3.1 eV. For light polarised along a, the ε₂ of the transitions between bands is already over 1 at 0.3 eV, the lowest energy that is looked at, so no onset is given. A clear window, in which it stays under 1 just above the plasmon, is looked for only where the plasmon lies under 5 eV.", "At 633 nm, depending on the polarisation, it reflects 60% along a, 64% along b and 64% along c, a contrast of 4 points.", "Between 0.5 and 5 eV, a small sphere of it in water absorbs with its most prominent peak at 4.68 eV, where its cross-section for each volume is 119 μm² per μm³ and ε is −2.1 + 3.2i for the polarisation that absorbs most. The sphere's plasmon needs ε₁ near −3.5 and a small ε₂.", "From 6.87 eV to 7.66 eV, ε₁ is negative for one polarisation and positive for another, and that is the widest of several such stretches. But to count as hyperbolic it has to be larger in size than ε₂ in both, and no such range is 0.05 eV wide. Within that stretch it comes nearest at 7.24 eV, where ε is 0.00 + 2.8i along a, −0.36 + 2.3i along b and 0.39 + 2.6i along c."]}, "run_times": {"this_property": ["r²SCAN single point with independent-particle optics (11 atoms, 240 k-points, 60-point k-mesh for the optics, 188 bands, k·p interpolation between the k-points): 1.9 min on 4 vCPUs (AMD EPYC)."]}}